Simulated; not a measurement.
{"formula": "HfP2", "space_group": "P4/nmm", "property": "electric field gradients and quadrupole couplings", "method": {"name": "r²SCAN", "program": "dft", "known_error": "In our tests on 74 crystals, 83 quadrupole couplings of various elements lay typically 10% from the measured ones, and within 25% four times in five, though small ones can be far off."}, "notes": ["The gradients are for atoms at rest. Vzz is the tensor's principal value of largest size. A coupling is the size of eQVzz/h, for the isotope's tabulated quadrupole moment Q (Stone, IAEA, INDC(NDS)-0833, 2021). A site's number counts its element's sites in the structure's order.", "Spin–orbit coupling is left out, which can move the gradients at and beside Hf. In our tests it moved some heavy elements' by next to nothing, and Bi's in Bi₂Se₃ by over half."], "caution": "Some of these results are doubtful; see the notes after them.", "structure": {"origin_choice": 2, "cell": {"a": 3.541, "c": 7.87}, "sites": [["Hf", "2c", 0.25, 0.25, 0.2675], ["P", "2a", 0.75, 0.25, 0], ["P", "2c", 0.25, 0.25, 0.6154]], "relaxed_in": "r²SCAN", "starting_structure": "a calculated one from the Alexandria database"}, "values": {"sites": {"Hf": {"Vzz_1e21_V_per_m2": 2.69, "asymmetry": 0.0, "Vzz_axis": "along c (towards a neighbouring P)", "isotope": "177Hf", "quadrupole_coupling_size_MHz": 219, "highest_NQR_line_MHz": 46.9}, "P1": {"Vzz_1e21_V_per_m2": -9.7, "asymmetry": 0.0}, "P2": {"Vzz_1e21_V_per_m2": 0.86, "asymmetry": 0.0}}}, "ground_state": {"method": "r²SCAN", "program": "dft", "energy_above_hull_meV_per_atom": 39, "magnetic_order": "none"}, "notes_on_the_results": {"notes": ["At P1 and P2, a coarser mesh of k-points may change the gradient by up to a quarter, or by 0.04 × 10²¹ V/m² where it is small.", "The remaining notes are on the crystal's structure and ground state.", "The crystal lies 39 meV per atom above another structure of this formula, one from Alexandria in space group I4/mcm.", "Another structure of this formula, one from the Materials Project in space group Pnma, lies 33 meV per atom below the crystal."]}, "run_times": {"this_property": ["r²SCAN single point with electric field gradients (6 atoms, 4,046 k-points): 14 s on 16 vCPUs (Intel Xeon).", "r²SCAN single point with electric field gradients (6 atoms, 1,960 k-points): 19 s on 4 vCPUs (Intel Xeon).", "Together these used 5.0 vCPU-minutes."]}}